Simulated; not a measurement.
{"material": "amorphous Al₂O₃ on GaAs", "family": "amorphous oxides melted in DFT on cubic channels", "design": {"channel": "GaAs", "host": "Al", "guest": null, "share": 0.5, "nitrogen": 0}, "what": "one periodic stack of amorphous Al₂O₃ and GaAs(001), with two interfaces", "formula": "Al62Ga48As40O105", "method": "A stack is periodic, with two abrupt interfaces on GaAs(001), and has no native oxide, interlayer, hydrogen or fixed charge. Both of the channel's faces end in Ga. The insulator has just enough extra anions to take the electrons of the faces' cut bonds. The insulator was first melted and quenched between the faces by the learned potential PET-MAD. It was melted again by Langevin dynamics in r²SCAN (420 eV, Γ point, steps of 3 fs, every mass set to 25 u), for 3.6 ps at 4500 K, and cooled over 8.1 ps. The channel was held as the potential had left it, and its outer three planes were freed below 1100 K. Then r²SCAN relaxed it for up to about eight steps at one k-point, with the channel's inner planes held, and lined up the two sides by the potentials at their atoms. The insulator's edges are medians over 6 cells of the glass alone, which PET-MAD quenched and r²SCAN relaxed. They are from PBE0 with 1/ε∞ of exact exchange, in one snapshot of PET-MAD's zero-point and 300 K vibrations. The channel's edges are HSE06's at r²SCAN's lattice, with the valence edge raised as spin–orbit coupling raises r²SCAN's. The code is our DFT code, but for the channel's lattice and spin–orbit shift and the glass's ε∞, which are VASP's.", "check_against_measurements": {"summary": "This method failed its check, on eight pairs whose measured values were already known, all by internal photoemission in one group. The insulator's conduction edge over the channel's valence edge was 0.46 eV off about its mean miss (root mean square), where 0.35 was asked. The same stacks gave about 0.6 without the DFT melt, and one value for every pair would give 0.22. The edge lay 0.4 eV too low on silicon, on average, with ZrO₂'s 0.9 eV too low, and 0.4 eV too high on Ge and GaAs. Barriers for holes weren't scored. The channel's gap, which the barrier for electrons subtracts, is unchecked, as are the density, the permittivity and the bonds.", "properties": {}}, "caveats": ["The channel's faces keep much of the shape that the potential gave them. In trials, about three quarters of silicon's bonds to the insulator outlasted the DFT melt, and a third of Ge's and GaAs's. A silica-rich glass may melt only in part, as half or more of a silica layer's bonds outlasted it too.", "A stack has a gap if r²SCAN gives it over 0.3 eV at its one k-point. The others are averaged in, and the mean is unsound if they are the majority.", "By our own rule, a cell is partly crystallised if its cations' strongest Bragg peak is over half a perfect crystal's. Glassy ones have 0.15 to 0.4 of it, and some lie between.", "The hybrid's gaps of these glasses can miss those of real films by about 2 eV either way. Silica's is 9.9 eV against a measured 8.9 (Afanas'ev and Stesmans, 2000)."], "against_photoemission": "In this design's mean, the insulator's conduction edge over the channel's valence edge is 0.31 eV above one group's measured value, and the barrier for holes is 0.88 eV above what follows from that group's gap of the insulator. Without the DFT melt, the insulator's conduction edge over the channel's valence edge is 0.15 eV above one group's measured value, and the barrier for holes is 1.05 eV above what follows from that group's gap of the insulator.", "this_stack": {"electron_barrier_ev": 2.89, "hole_barrier_ev": 3.129, "r2scan_gap_at_one_k_point_ev": 1.696}, "mean_of_all_stacks": {"electron_barrier_ev": 2.508, "hole_barrier_ev": 3.51, "percent_with_a_gap": 100.0}, "partly_crystallised": false, "strongest_bragg_peak_of_the_cations": 0.236, "mean_atom_of_the_channel_faces": {"bonds_to_insulator_anions": 2.0, "bonds_to_insulator_cations": 0.375, "bonds_along_the_face": 0.0, "share_with_under_four_bonds": 0.062}, "largest_force_left_ev_angstrom": 0.119, "without_the_dft_melt": {"electron_barrier_ev": 2.793, "hole_barrier_ev": 3.225}, "share_of_face_bonds_that_outlasted_the_dft_melt": 0.28, "share_of_insulator_bonds_that_outlasted_it": 0.12, "oxygen_oxygen_bonds": 0, "structure_from_learned_potential": {"lattice_angstrom": [[11.336, 0.0, 0.0], [0.0, 11.336, 0.0], [0.0, 0.0, 31.673]], "sites_fractional": [["Ga", 0.0064, 0.0404, 0.4536], ["Ga", 0.2284, 0.2329, 0.4407], ["Ga", 0.0344, 0.4976, 0.4506], ["Ga", 0.2172, 0.7344, 0.4398], ["Ga", 0.5332, 0.9938, 0.4525], ["Ga", 0.731, 0.2375, 0.4459], ["Ga", 0.5318, 0.5353, 0.4508], ["Ga", 0.7503, 0.7225, 0.448], ["As", 0.1283, 0.3747, 0.3964], ["As", 0.3838, 0.1138, 0.4087], ["As", 0.1095, 0.8887, 0.4047], ["As", 0.3775, 0.6278, 0.4042], ["As", 0.6246, 0.3845, 0.4042], ["As", 0.8769, 0.1359, 0.402], ["As", 0.6417, 0.8704, 0.4029], ["As", 0.8817, 0.6056, 0.4051], ["Ga", 0.9983, 0.2532, 0.3554], ["Ga", 0.25, 0.9981, 0.3598], ["Ga", 0.9942, 0.7498, 0.3599], ["Ga", 0.2573, 0.5035, 0.3567], ["Ga", 0.4968, 0.25, 0.3603], ["Ga", 0.7554, 0.0023, 0.358], ["Ga", 0.5033, 0.754, 0.359], ["Ga", 0.7532, 0.4979, 0.3575], ["As", 0.125, 0.125, 0.3132], ["As", 0.375, 0.375, 0.3132], ["As", 0.125, 0.625, 0.3132], ["As", 0.375, 0.875, 0.3132], ["As", 0.625, 0.125, 0.3132], ["As", 0.875, 0.375, 0.3132], ["As", 0.625, 0.625, 0.3132], ["As", 0.875, 0.875, 0.3132], ["Ga", 0.0, 0.0, 0.2684], ["Ga", 0.25, 0.25, 0.2684], ["Ga", 0.0, 0.5, 0.2684], ["Ga", 0.25, 0.75, 0.2684], ["Ga", 0.5, 0.0, 0.2684], ["Ga", 0.75, 0.25, 0.2684], ["Ga", 0.5, 0.5, 0.2684], ["Ga", 0.75, 0.75, 0.2684], ["As", 0.125, 0.375, 0.2237], ["As", 0.375, 0.125, 0.2237], ["As", 0.125, 0.875, 0.2237], ["As", 0.375, 0.625, 0.2237], ["As", 0.625, 0.375, 0.2237], ["As", 0.875, 0.125, 0.2237], ["As", 0.625, 0.875, 0.2237], ["As", 0.875, 0.625, 0.2237], ["Ga", 0.0, 0.25, 0.179], ["Ga", 0.25, 0.0, 0.179], ["Ga", 0.0, 0.75, 0.179], ["Ga", 0.25, 0.5, 0.179], ["Ga", 0.5, 0.25, 0.179], ["Ga", 0.75, 0.0, 0.179], ["Ga", 0.5, 0.75, 0.179], ["Ga", 0.75, 0.5, 0.179], ["As", 0.125, 0.125, 0.1342], ["As", 0.375, 0.375, 0.1342], ["As", 0.125, 0.625, 0.1342], ["As", 0.375, 0.875, 0.1342], ["As", 0.625, 0.125, 0.1342], ["As", 0.875, 0.375, 0.1342], ["As", 0.625, 0.625, 0.1342], ["As", 0.875, 0.875, 0.1342], ["Ga", 0.9971, 0.9994, 0.0899], ["Ga", 0.2498, 0.2557, 0.0902], ["Ga", 0.0033, 0.4972, 0.0888], ["Ga", 0.2534, 0.7448, 0.0899], ["Ga", 0.5048, 0.997, 0.092], ["Ga", 0.7551, 0.2503, 0.0891], ["Ga", 0.5027, 0.5015, 0.0872], ["Ga", 0.7487, 0.7526, 0.0892], ["As", 0.1385, 0.3846, 0.0411], ["As", 0.3848, 0.1304, 0.0514], ["As", 0.132, 0.8778, 0.0476], ["As", 0.372, 0.6259, 0.0401], ["As", 0.6494, 0.3907, 0.0437], ["As", 0.8781, 0.1232, 0.0429], ["As", 0.628, 0.8834, 0.0443], ["As", 0.8836, 0.633, 0.0467], ["Ga", 0.0442, 0.2192, 0.0074], ["Ga", 0.2658, 0.0022, 0.0085], ["Ga", 0.0234, 0.7458, 0.0034], ["Ga", 0.2346, 0.53, 0.988], ["Ga", 0.5234, 0.249, 0.0125], ["Ga", 0.7328, 0.0226, 0.996], ["Ga", 0.4778, 0.783, 0.0035], ["Ga", 0.779, 0.5215, 0.9937], ["Al", 0.0223, 0.3334, 0.6062], ["O", 0.5556, 0.6876, 0.7982], ["Al", 0.291, 0.2869, 0.586], ["Al", 0.3472, 0.8659, 0.5298], ["O", 0.9112, 0.4875, 0.957], ["Al", 0.5661, 0.0994, 0.7263], ["O", 0.8402, 0.257, 0.7552], ["Al", 0.8044, 0.6462, 0.7461], ["O", 0.0611, 0.3527, 0.7337], ["O", 0.161, 0.1097, 0.9847], ["O", 0.1818, 0.0432, 0.6755], ["Al", 0.2801, 0.814, 0.8653], ["Al", 0.1895, 0.3206, 0.8757], ["Al", 0.8617, 0.4003, 0.5272], ["O", 0.6699, 0.7123, 0.8758], ["O", 0.0316, 0.2463, 0.6526], ["O", 0.3167, 0.2301, 0.6943], ["Al", 0.1335, 0.1504, 0.807], ["O", 0.239, 0.6595, 0.7563], ["O", 0.1305, 0.7854, 0.6962], ["O", 0.0093, 0.1138, 0.8349], ["O", 0.9052, 0.0129, 0.4949], ["Al", 0.556, 0.6578, 0.6792], ["O", 0.4212, 0.08, 0.7497], ["Al", 0.2238, 0.8913, 0.6751], ["O", 0.9359, 0.1165, 0.7067], ["Al", 0.9426, 0.3617, 0.9243], ["O", 0.4538, 0.6265, 0.6333], ["O", 0.9968, 0.9783, 0.6294], ["O", 0.0809, 0.4749, 0.6213], ["O", 0.0196, 0.9982, 0.9226], ["Al", 0.4785, 0.9342, 0.6485], ["Al", 0.0343, 0.0882, 0.6635], ["Al", 0.4203, 0.8919, 0.9267], ["O", 0.8351, 0.55, 0.5254], ["Al", 0.573, 0.2892, 0.7806], ["O", 0.4507, 0.2867, 0.9603], ["Al", 0.8039, 0.3855, 0.7844], ["O", 0.4826, 0.4306, 0.4917], ["O", 0.2215, 0.6431, 0.6257], ["O", 0.7765, 0.9548, 0.9486], ["O", 0.9424, 0.6203, 0.8818], ["Al", 0.7118, 0.2673, 0.8678], ["O", 0.7591, 0.2869, 0.5043], ["O", 0.8747, 0.8457, 0.7102], ["Al", 0.1928, 0.8153, 0.7551], ["Al", 0.1911, 0.6789, 0.5257], ["Al", 0.9111, 0.8668, 0.7655], ["O", 0.1414, 0.2839, 0.5678], ["Al", 0.6804, 0.9273, 0.587], ["O", 0.1141, 0.545, 0.8164], ["O", 0.485, 0.8801, 0.4898], ["O", 0.5945, 0.265, 0.7238], ["Al", 0.5075, 0.4703, 0.6241], ["O", 0.3429, 0.8599, 0.6401], ["Al", 0.4497, 0.3892, 0.9176], ["O", 0.4652, 0.6014, 0.7232], ["O", 0.2812, 0.5563, 0.5331], ["O", 0.3376, 0.3813, 0.8728], ["O", 0.6463, 0.1071, 0.4728], ["O", 0.6136, 0.6607, 0.4781], ["O", 0.8092, 0.3414, 0.6791], ["O", 0.1189, 0.6259, 0.4704], ["O", 0.8541, 0.775, 0.4887], ["O", 0.2745, 0.9324, 0.9004], ["O", 0.1068, 0.6261, 0.9712], ["O", 0.8704, 0.8951, 0.8675], ["O", 0.1484, 0.304, 0.8221], ["Al", 0.3792, 0.4093, 0.8107], ["O", 0.3362, 0.4059, 0.618], ["Al", 0.3329, 0.4335, 0.5101], ["Al", 0.1017, 0.1176, 0.9324], ["Al", 0.933, 0.2809, 0.7038], ["O", 0.5156, 0.7709, 0.9462], ["O", 0.6231, 0.1249, 0.7815], ["Al", 0.3498, 0.7251, 0.603], ["Al", 0.8142, 0.1011, 0.7428], ["O", 0.6219, 0.1405, 0.9798], ["O", 0.2427, 0.7861, 0.5657], ["O", 0.4881, 0.072, 0.6755], ["O", 0.7577, 0.0323, 0.5553], ["Al", 0.9863, 0.7352, 0.6932], ["O", 0.9025, 0.8204, 0.5627], ["Al", 0.1035, 0.2858, 0.5118], ["Al", 0.0732, 0.6311, 0.6069], ["O", 0.3646, 0.8954, 0.981], ["O", 0.5695, 0.4524, 0.5746], ["O", 0.0503, 0.6463, 0.5522], ["Al", 0.5357, 0.1703, 0.9348], ["Al", 0.5968, 0.6511, 0.9211], ["Al", 0.5721, 0.5719, 0.7654], ["O", 0.2478, 0.4641, 0.6933], ["Al", 0.5537, 0.7736, 0.8408], ["O", 0.568, 0.1932, 0.5488], ["O", 0.9416, 0.6211, 0.7249], ["O", 0.1097, 0.1593, 0.4761], ["O", 0.3547, 0.5573, 0.8292], ["Al", 0.9065, 0.6825, 0.5317], ["O", 0.2177, 0.1807, 0.9006], ["Al", 0.3374, 0.5571, 0.887], ["Al", 0.2809, 0.0808, 0.7202], ["O", 0.0646, 0.4109, 0.8911], ["Al", 0.7758, 0.7913, 0.843], ["O", 0.432, 0.2612, 0.8065], ["O", 0.3079, 0.4836, 0.9394], ["Al", 0.6231, 0.0411, 0.8286], ["Al", 0.9159, 0.8593, 0.6159], ["Al", 0.0874, 0.4137, 0.7852], ["Al", 0.33, 0.0684, 0.8797], ["Al", 0.5288, 0.3469, 0.5402], ["Al", 0.2179, 0.3205, 0.7233], ["Al", 0.6584, 0.3598, 0.6805], ["O", 0.7421, 0.1121, 0.8567], ["O", 0.4941, 0.5386, 0.9026], ["O", 0.9732, 0.7207, 0.6365], ["O", 0.691, 0.7055, 0.7129], ["O", 0.4544, 0.7623, 0.5577], ["O", 0.8237, 0.3297, 0.8948], ["Al", 0.5619, 0.7671, 0.5181], ["Al", 0.431, 0.2116, 0.6574], ["Al", 0.7017, 0.1476, 0.5248], ["O", 0.3691, 0.1675, 0.6082], ["Al", 0.3936, 0.1148, 0.8013], ["O", 0.7636, 0.8802, 0.6321], ["Al", 0.9802, 0.621, 0.9344], ["O", 0.2352, 0.673, 0.8811], ["Al", 0.319, 0.5492, 0.7319], ["O", 0.5726, 0.2759, 0.8957], ["O", 0.447, 0.0517, 0.9217], ["O", 0.357, 0.017, 0.5388], ["Al", 0.8809, 0.0381, 0.8399], ["O", 0.2721, 0.4196, 0.7668], ["O", 0.3757, 0.3128, 0.5423], ["O", 0.6127, 0.5084, 0.6675], ["O", 0.5666, 0.8259, 0.6709], ["O", 0.259, 0.7908, 0.4908], ["O", 0.4371, 0.8117, 0.8737], ["O", 0.6842, 0.8335, 0.5416], ["O", 0.9055, 0.333, 0.5728], ["O", 0.1909, 0.1688, 0.7548], ["O", 0.9428, 0.7674, 0.9512], ["Al", 0.8293, 0.9062, 0.5228], ["O", 0.5398, 0.3144, 0.6455], ["Al", 0.9986, 0.511, 0.8513], ["O", 0.2266, 0.3489, 0.4839], ["O", 0.9358, 0.4293, 0.8087], ["O", 0.691, 0.3297, 0.8173], ["Al", 0.7194, 0.8602, 0.6894], ["O", 0.6528, 0.8911, 0.8296], ["O", 0.5413, 0.9851, 0.5997], ["Al", 0.4551, 0.0911, 0.5692], ["O", 0.8481, 0.0008, 0.7852], ["O", 0.6738, 0.5906, 0.9615], ["Al", 0.2334, 0.6439, 0.8131], ["O", 0.5118, 0.4384, 0.7814], ["O", 0.4724, 0.0527, 0.8438], ["O", 0.9925, 0.3865, 0.4938], ["O", 0.699, 0.0131, 0.7145], ["O", 0.8295, 0.7484, 0.7919], ["Al", 0.9028, 0.9043, 0.9242], ["O", 0.2465, 0.802, 0.8127], ["O", 0.7291, 0.5162, 0.7633], ["O", 0.0126, 0.2431, 0.9495], ["O", 0.2617, 0.0818, 0.8281], ["O", 0.0575, 0.8666, 0.7721], ["Al", 0.2301, 0.4955, 0.6407], ["O", 0.2837, 0.9184, 0.7274]]}, "structure_after_r2scan_melt": {"lattice_angstrom": [[11.336, 0.0, 0.0], [0.0, 11.336, 0.0], [0.0, 0.0, 31.673]], "sites_fractional": [["Ga", 0.0061, 0.0175, 0.4555], ["Ga", 0.2327, 0.235, 0.4427], ["Ga", 0.0027, 0.525, 0.4582], ["Ga", 0.2213, 0.7317, 0.4493], ["Ga", 0.5133, 0.0076, 0.4553], ["Ga", 0.7164, 0.2152, 0.4544], ["Ga", 0.4974, 0.4956, 0.4433], ["Ga", 0.7215, 0.7098, 0.4531], ["As", 0.1141, 0.3812, 0.4068], ["As", 0.3788, 0.1193, 0.4058], ["As", 0.1168, 0.877, 0.4071], ["As", 0.3617, 0.6188, 0.4039], ["As", 0.6214, 0.3608, 0.4028], ["As", 0.8694, 0.1239, 0.4089], ["As", 0.6253, 0.8701, 0.4096], ["As", 0.87, 0.62, 0.4057], ["Ga", 0.9935, 0.2504, 0.3609], ["Ga", 0.244, 0.9952, 0.3602], ["Ga", 0.9964, 0.7486, 0.3591], ["Ga", 0.2398, 0.4952, 0.3586], ["Ga", 0.4959, 0.244, 0.3576], ["Ga", 0.7496, 0.9978, 0.3615], ["Ga", 0.4966, 0.7499, 0.3616], ["Ga", 0.7487, 0.4936, 0.3598], ["As", 0.125, 0.125, 0.3132], ["As", 0.375, 0.375, 0.3132], ["As", 0.125, 0.625, 0.3132], ["As", 0.375, 0.875, 0.3132], ["As", 0.625, 0.125, 0.3132], ["As", 0.875, 0.375, 0.3132], ["As", 0.625, 0.625, 0.3132], ["As", 0.875, 0.875, 0.3132], ["Ga", 0.0, 0.0, 0.2684], ["Ga", 0.25, 0.25, 0.2684], ["Ga", 0.0, 0.5, 0.2684], ["Ga", 0.25, 0.75, 0.2684], ["Ga", 0.5, 0.0, 0.2684], ["Ga", 0.75, 0.25, 0.2684], ["Ga", 0.5, 0.5, 0.2684], ["Ga", 0.75, 0.75, 0.2684], ["As", 0.125, 0.375, 0.2237], ["As", 0.375, 0.125, 0.2237], ["As", 0.125, 0.875, 0.2237], ["As", 0.375, 0.625, 0.2237], ["As", 0.625, 0.375, 0.2237], ["As", 0.875, 0.125, 0.2237], ["As", 0.625, 0.875, 0.2237], ["As", 0.875, 0.625, 0.2237], ["Ga", 0.0, 0.25, 0.179], ["Ga", 0.25, 0.0, 0.179], ["Ga", 0.0, 0.75, 0.179], ["Ga", 0.25, 0.5, 0.179], ["Ga", 0.5, 0.25, 0.179], ["Ga", 0.75, 0.0, 0.179], ["Ga", 0.5, 0.75, 0.179], ["Ga", 0.75, 0.5, 0.179], ["As", 0.125, 0.125, 0.1342], ["As", 0.375, 0.375, 0.1342], ["As", 0.125, 0.625, 0.1342], ["As", 0.375, 0.875, 0.1342], ["As", 0.625, 0.125, 0.1342], ["As", 0.875, 0.375, 0.1342], ["As", 0.625, 0.625, 0.1342], ["As", 0.875, 0.875, 0.1342], ["Ga", 0.0002, 0.9952, 0.087], ["Ga", 0.2535, 0.2486, 0.0897], ["Ga", 0.0015, 0.4983, 0.0873], ["Ga", 0.2463, 0.7487, 0.0859], ["Ga", 0.5062, 0.9957, 0.0897], ["Ga", 0.7575, 0.2478, 0.0861], ["Ga", 0.492, 0.5062, 0.0888], ["Ga", 0.7578, 0.7466, 0.0852], ["As", 0.1441, 0.3774, 0.0398], ["As", 0.3707, 0.1083, 0.0474], ["As", 0.1191, 0.856, 0.0365], ["As", 0.3718, 0.6327, 0.0366], ["As", 0.6224, 0.3828, 0.0473], ["As", 0.8926, 0.1297, 0.0397], ["As", 0.6251, 0.8773, 0.0378], ["As", 0.8711, 0.6111, 0.0393], ["Ga", 0.0515, 0.2343, 0.9938], ["Ga", 0.2533, 0.9861, 0.9983], ["Ga", 0.0225, 0.6953, 0.9895], ["Ga", 0.2499, 0.5084, 0.9842], ["Ga", 0.4841, 0.2574, 0.0133], ["Ga", 0.757, 0.0135, 0.9965], ["Ga", 0.4713, 0.7801, 0.991], ["Ga", 0.7088, 0.5129, 0.9871], ["Al", 0.8604, 0.3545, 0.5282], ["O", 0.5511, 0.7396, 0.8078], ["Al", 0.4321, 0.2587, 0.5938], ["Al", 0.9886, 0.0029, 0.5591], ["O", 0.7984, 0.386, 0.9733], ["Al", 0.5202, 0.6009, 0.8279], ["O", 0.8122, 0.6536, 0.8062], ["Al", 0.9377, 0.455, 0.7174], ["O", 0.098, 0.2618, 0.6287], ["O", 0.4131, 0.1268, 0.8594], ["O", 0.6354, 0.3571, 0.7234], ["Al", 0.0617, 0.5853, 0.9018], ["Al", 0.9732, 0.249, 0.896], ["Al", 0.5853, 0.3616, 0.5255], ["O", 0.6173, 0.3118, 0.9048], ["O", 0.8221, 0.3362, 0.5843], ["O", 0.5868, 0.8663, 0.7276], ["Al", 0.2297, 0.9324, 0.7707], ["O", 0.0431, 0.747, 0.65], ["O", 0.9693, 0.0686, 0.7881], ["O", 0.1574, 0.4777, 0.8748], ["O", 0.1248, 0.129, 0.4647], ["Al", 0.1734, 0.6486, 0.6445], ["O", 0.365, 0.9842, 0.7478], ["Al", 0.2603, 0.724, 0.7434], ["O", 0.8092, 0.0627, 0.7334], ["Al", 0.8123, 0.774, 0.9329], ["O", 0.7356, 0.1932, 0.6564], ["O", 0.5878, 0.9477, 0.5818], ["O", 0.531, 0.2266, 0.5497], ["O", 0.9619, 0.7184, 0.9302], ["Al", 0.0612, 0.124, 0.6445], ["Al", 0.1089, 0.2018, 0.5153], ["Al", 0.4481, 0.8876, 0.9146], ["O", 0.3757, 0.7665, 0.7062], ["Al", 0.8335, 0.6691, 0.7467], ["O", 0.3401, 0.4873, 0.9358], ["Al", 0.0687, 0.3902, 0.6521], ["O", 0.1058, 0.6379, 0.4774], ["O", 0.7823, 0.5085, 0.7415], ["O", 0.1066, 0.9085, 0.9293], ["O", 0.0437, 0.2919, 0.9413], ["Al", 0.7043, 0.2687, 0.8573], ["O", 0.8245, 0.5875, 0.5904], ["O", 0.9056, 0.818, 0.74], ["Al", 0.6006, 0.867, 0.785], ["Al", 0.2214, 0.0031, 0.5853], ["Al", 0.0423, 0.8186, 0.8937], ["O", 0.6174, 0.4939, 0.5469], ["Al", 0.2732, 0.5292, 0.5916], ["O", 0.9621, 0.6116, 0.7244], ["O", 0.4609, 0.9686, 0.5092], ["O", 0.5392, 0.7696, 0.6463], ["Al", 0.3212, 0.4042, 0.5215], ["O", 0.4223, 0.9701, 0.6584], ["Al", 0.5689, 0.0681, 0.8525], ["O", 0.172, 0.6412, 0.7045], ["O", 0.265, 0.7767, 0.5047], ["O", 0.6799, 0.449, 0.6533], ["O", 0.1497, 0.4987, 0.6255], ["O", 0.4567, 0.4035, 0.4908], ["O", 0.8868, 0.3093, 0.7447], ["O", 0.753, 0.6989, 0.5118], ["O", 0.9462, 0.9887, 0.5069], ["O", 0.3751, 0.6245, 0.8577], ["O", 0.1181, 0.5862, 0.9582], ["O", 0.5442, 0.0057, 0.8004], ["O", 0.0882, 0.4124, 0.7071], ["Al", 0.4759, 0.0993, 0.7609], ["O", 0.347, 0.8946, 0.5805], ["Al", 0.1579, 0.674, 0.534], ["Al", 0.0939, 0.0564, 0.9254], ["Al", 0.6597, 0.8077, 0.6819], ["O", 0.9372, 0.8503, 0.8571], ["O", 0.7266, 0.1026, 0.8655], ["Al", 0.8142, 0.1893, 0.6059], ["Al", 0.8695, 0.9565, 0.7666], ["O", 0.7346, 0.1356, 0.9548], ["O", 0.867, 0.8775, 0.5877], ["O", 0.9723, 0.2628, 0.5161], ["O", 0.0968, 0.901, 0.5792], ["Al", 0.4203, 0.4907, 0.7496], ["O", 0.5002, 0.7313, 0.5406], ["Al", 0.6053, 0.6336, 0.5248], ["Al", 0.6618, 0.5216, 0.7029], ["O", 0.5088, 0.7488, 0.9335], ["O", 0.3408, 0.6007, 0.6379], ["O", 0.7115, 0.9413, 0.6579], ["Al", 0.7492, 0.3643, 0.7624], ["Al", 0.6207, 0.6429, 0.9162], ["Al", 0.438, 0.2637, 0.8322], ["O", 0.0357, 0.2777, 0.8449], ["Al", 0.4399, 0.6626, 0.6714], ["O", 0.3574, 0.3895, 0.5764], ["O", 0.3052, 0.3917, 0.7354], ["O", 0.1301, 0.0963, 0.5527], ["O", 0.3319, 0.8889, 0.8753], ["Al", 0.8067, 0.4644, 0.6208], ["O", 0.9495, 0.0921, 0.9081], ["Al", 0.0334, 0.7509, 0.7096], ["Al", 0.5919, 0.0735, 0.5416], ["O", 0.4044, 0.3757, 0.8692], ["Al", 0.7863, 0.5306, 0.8419], ["O", 0.5771, 0.5118, 0.9454], ["O", 0.4445, 0.2806, 0.9606], ["Al", 0.8092, 0.7862, 0.8377], ["Al", 0.7058, 0.0727, 0.6942], ["Al", 0.0886, 0.1448, 0.8152], ["Al", 0.3098, 0.4937, 0.8814], ["Al", 0.9684, 0.1713, 0.7417], ["Al", 0.1811, 0.4968, 0.7409], ["Al", 0.2623, 0.2453, 0.743], ["O", 0.3821, 0.2138, 0.7815], ["O", 0.7559, 0.3858, 0.8183], ["O", 0.9157, 0.4341, 0.6603], ["O", 0.5035, 0.2713, 0.6405], ["O", 0.9404, 0.0953, 0.6061], ["O", 0.187, 0.0289, 0.6394], ["Al", 0.6234, 0.301, 0.6702], ["Al", 0.3235, 0.0977, 0.6536], ["Al", 0.7393, 0.9542, 0.6001], ["O", 0.735, 0.0967, 0.5706], ["Al", 0.2872, 0.0385, 0.8593], ["O", 0.5683, 0.1059, 0.7165], ["Al", 0.2796, 0.7536, 0.8499], ["O", 0.8296, 0.2976, 0.8923], ["Al", 0.9995, 0.7913, 0.5967], ["O", 0.8093, 0.9252, 0.9465], ["O", 0.56, 0.9667, 0.8946], ["O", 0.9089, 0.4981, 0.508], ["Al", 0.4881, 0.3894, 0.9251], ["O", 0.1432, 0.7103, 0.8754], ["O", 0.629, 0.0991, 0.484], ["O", 0.2039, 0.6844, 0.588], ["O", 0.1474, 0.8449, 0.7343], ["O", 0.0034, 0.6997, 0.5498], ["O", 0.3778, 0.9081, 0.9663], ["O", 0.5888, 0.6143, 0.4672], ["O", 0.5056, 0.5571, 0.7071], ["O", 0.0886, 0.4814, 0.7853], ["O", 0.7307, 0.6644, 0.9587], ["Al", 0.8696, 0.6268, 0.5408], ["O", 0.3445, 0.1314, 0.5987], ["Al", 0.7401, 0.2879, 0.9388], ["O", 0.2363, 0.2887, 0.5011], ["O", 0.1239, 0.2117, 0.7664], ["O", 0.3055, 0.1694, 0.7], ["Al", 0.4721, 0.8888, 0.6135], ["O", 0.5859, 0.2224, 0.8252], ["O", 0.2423, 0.5336, 0.5342], ["Al", 0.3944, 0.8372, 0.5306], ["O", 0.757, 0.8852, 0.7986], ["O", 0.7341, 0.7542, 0.8857], ["Al", 0.0549, 0.4352, 0.8347], ["O", 0.5087, 0.4796, 0.7942], ["O", 0.9417, 0.5224, 0.8647], ["O", 0.7224, 0.3189, 0.5012], ["O", 0.6383, 0.5643, 0.8648], ["O", 0.3043, 0.5898, 0.7632], ["Al", 0.7984, 0.0502, 0.9111], ["O", 0.2741, 0.7989, 0.797], ["O", 0.7208, 0.6775, 0.7018], ["O", 0.1455, 0.0982, 0.9763], ["O", 0.2009, 0.0282, 0.8122], ["O", 0.1708, 0.1147, 0.8828], ["Al", 0.4404, 0.9066, 0.7083], ["O", 0.0087, 0.1165, 0.6947]]}, "structure_after_r2scan": {"lattice_angstrom": [[11.336, 0.0, 0.0], [0.0, 11.336, 0.0], [0.0, 0.0, 31.673]], "sites_fractional": [["Ga", 0.0049, 0.0177, 0.4573], ["Ga", 0.2319, 0.235, 0.4426], ["Ga", 0.0039, 0.525, 0.4586], ["Ga", 0.2231, 0.7339, 0.4505], ["Ga", 0.5182, 0.0095, 0.4558], ["Ga", 0.7218, 0.2192, 0.4553], ["Ga", 0.5019, 0.4961, 0.4446], ["Ga", 0.7229, 0.7085, 0.4539], ["As", 0.1134, 0.3831, 0.407], ["As", 0.3816, 0.1202, 0.4064], ["As", 0.1159, 0.8782, 0.4079], ["As", 0.3639, 0.6212, 0.4056], ["As", 0.6241, 0.3623, 0.404], ["As", 0.8688, 0.1228, 0.4088], ["As", 0.6249, 0.8678, 0.41], ["As", 0.8709, 0.6207, 0.4068], ["Ga", 0.9935, 0.2499, 0.3611], ["Ga", 0.248, 0.9962, 0.3607], ["Ga", 0.9972, 0.7507, 0.3606], ["Ga", 0.2439, 0.4971, 0.359], ["Ga", 0.4973, 0.247, 0.358], ["Ga", 0.7481, 0.9965, 0.3614], ["Ga", 0.4969, 0.7486, 0.361], ["Ga", 0.7486, 0.4943, 0.3597], ["As", 0.125, 0.125, 0.3132], ["As", 0.375, 0.375, 0.3132], ["As", 0.125, 0.625, 0.3132], ["As", 0.375, 0.875, 0.3132], ["As", 0.625, 0.125, 0.3132], ["As", 0.875, 0.375, 0.3132], ["As", 0.625, 0.625, 0.3132], ["As", 0.875, 0.875, 0.3132], ["Ga", 0.0, 0.0, 0.2684], ["Ga", 0.25, 0.25, 0.2684], ["Ga", 0.0, 0.5, 0.2684], ["Ga", 0.25, 0.75, 0.2684], ["Ga", 0.5, 0.0, 0.2684], ["Ga", 0.75, 0.25, 0.2684], ["Ga", 0.5, 0.5, 0.2684], ["Ga", 0.75, 0.75, 0.2684], ["As", 0.125, 0.375, 0.2237], ["As", 0.375, 0.125, 0.2237], ["As", 0.125, 0.875, 0.2237], ["As", 0.375, 0.625, 0.2237], ["As", 0.625, 0.375, 0.2237], ["As", 0.875, 0.125, 0.2237], ["As", 0.625, 0.875, 0.2237], ["As", 0.875, 0.625, 0.2237], ["Ga", 0.0, 0.25, 0.179], ["Ga", 0.25, 0.0, 0.179], ["Ga", 0.0, 0.75, 0.179], ["Ga", 0.25, 0.5, 0.179], ["Ga", 0.5, 0.25, 0.179], ["Ga", 0.75, 0.0, 0.179], ["Ga", 0.5, 0.75, 0.179], ["Ga", 0.75, 0.5, 0.179], ["As", 0.125, 0.125, 0.1342], ["As", 0.375, 0.375, 0.1342], ["As", 0.125, 0.625, 0.1342], ["As", 0.375, 0.875, 0.1342], ["As", 0.625, 0.125, 0.1342], ["As", 0.875, 0.375, 0.1342], ["As", 0.625, 0.625, 0.1342], ["As", 0.875, 0.875, 0.1342], ["Ga", 0.0026, 0.9941, 0.0858], ["Ga", 0.252, 0.2494, 0.0885], ["Ga", 0.0019, 0.4982, 0.0858], ["Ga", 0.2507, 0.7468, 0.086], ["Ga", 0.5059, 0.9952, 0.089], ["Ga", 0.7544, 0.2511, 0.0872], ["Ga", 0.4958, 0.504, 0.0884], ["Ga", 0.7563, 0.7494, 0.0848], ["As", 0.1464, 0.3832, 0.0381], ["As", 0.3677, 0.107, 0.0467], ["As", 0.1226, 0.8559, 0.0364], ["As", 0.3759, 0.6309, 0.0354], ["As", 0.6248, 0.3844, 0.0456], ["As", 0.8949, 0.1332, 0.0399], ["As", 0.6292, 0.8828, 0.0369], ["As", 0.87, 0.6112, 0.0385], ["Ga", 0.0555, 0.2337, 0.9944], ["Ga", 0.2525, 0.9836, 0.9942], ["Ga", 0.0251, 0.6944, 0.9904], ["Ga", 0.2538, 0.5146, 0.9825], ["Ga", 0.4798, 0.2581, 0.0138], ["Ga", 0.7608, 0.0195, 0.995], ["Ga", 0.477, 0.7828, 0.9907], ["Ga", 0.7132, 0.5157, 0.9867], ["Al", 0.8644, 0.3593, 0.5293], ["O", 0.5525, 0.7496, 0.8081], ["Al", 0.4315, 0.2592, 0.5957], ["Al", 0.9928, 0.0071, 0.5611], ["O", 0.7982, 0.3862, 0.9739], ["Al", 0.5214, 0.6101, 0.8268], ["O", 0.8136, 0.6594, 0.8053], ["Al", 0.9396, 0.4567, 0.7176], ["O", 0.1066, 0.2648, 0.6293], ["O", 0.4086, 0.1269, 0.8602], ["O", 0.6364, 0.359, 0.7244], ["Al", 0.0638, 0.5976, 0.9006], ["Al", 0.9597, 0.251, 0.8919], ["Al", 0.5884, 0.3612, 0.5267], ["O", 0.6093, 0.3135, 0.906], ["O", 0.8239, 0.339, 0.5848], ["O", 0.5874, 0.8727, 0.7275], ["Al", 0.234, 0.9322, 0.7689], ["O", 0.0456, 0.7479, 0.65], ["O", 0.9708, 0.0722, 0.7886], ["O", 0.1562, 0.4873, 0.8745], ["O", 0.1248, 0.1282, 0.4652], ["Al", 0.1759, 0.6493, 0.6444], ["O", 0.3695, 0.9824, 0.7471], ["Al", 0.2619, 0.724, 0.7421], ["O", 0.8061, 0.0639, 0.7337], ["Al", 0.8172, 0.7773, 0.9314], ["O", 0.7354, 0.196, 0.6557], ["O", 0.5911, 0.9487, 0.5823], ["O", 0.5348, 0.228, 0.5523], ["O", 0.9698, 0.7308, 0.9306], ["Al", 0.0624, 0.1284, 0.6459], ["Al", 0.1128, 0.2028, 0.5156], ["Al", 0.4526, 0.8886, 0.9131], ["O", 0.3762, 0.7657, 0.7063], ["Al", 0.8349, 0.6725, 0.7471], ["O", 0.3431, 0.4981, 0.9344], ["Al", 0.0731, 0.3933, 0.6523], ["O", 0.1125, 0.6353, 0.4768], ["O", 0.7865, 0.5095, 0.7414], ["O", 0.1188, 0.9358, 0.9242], ["O", 0.0472, 0.2602, 0.9371], ["Al", 0.6981, 0.2799, 0.8577], ["O", 0.8321, 0.5888, 0.591], ["O", 0.9092, 0.8224, 0.7394], ["Al", 0.6045, 0.8756, 0.785], ["Al", 0.2261, 0.0052, 0.5867], ["Al", 0.0491, 0.8354, 0.8934], ["O", 0.6194, 0.4946, 0.5492], ["Al", 0.2776, 0.5283, 0.5925], ["O", 0.9629, 0.6164, 0.7232], ["O", 0.4693, 0.9696, 0.5093], ["O", 0.5414, 0.772, 0.6476], ["Al", 0.3244, 0.4044, 0.5223], ["O", 0.4261, 0.9732, 0.6586], ["Al", 0.5673, 0.0765, 0.852], ["O", 0.1747, 0.6398, 0.7032], ["O", 0.2679, 0.7789, 0.5055], ["O", 0.6845, 0.4525, 0.654], ["O", 0.1489, 0.5019, 0.6254], ["O", 0.4604, 0.4032, 0.4929], ["O", 0.8904, 0.3147, 0.7454], ["O", 0.7536, 0.699, 0.5134], ["O", 0.9461, 0.9936, 0.5087], ["O", 0.3766, 0.6283, 0.856], ["O", 0.1163, 0.5863, 0.9575], ["O", 0.5453, 0.0135, 0.7999], ["O", 0.0897, 0.4123, 0.7076], ["Al", 0.4743, 0.1038, 0.7589], ["O", 0.3503, 0.8992, 0.58], ["Al", 0.1636, 0.6725, 0.5341], ["Al", 0.0902, 0.088, 0.9233], ["Al", 0.6627, 0.8126, 0.6829], ["O", 0.9403, 0.8549, 0.8566], ["O", 0.721, 0.1154, 0.8644], ["Al", 0.8162, 0.1927, 0.6058], ["Al", 0.8716, 0.9614, 0.766], ["O", 0.733, 0.138, 0.9535], ["O", 0.8742, 0.8802, 0.5882], ["O", 0.9791, 0.2706, 0.5169], ["O", 0.1, 0.9043, 0.5798], ["Al", 0.4214, 0.4964, 0.7497], ["O", 0.4998, 0.7298, 0.542], ["Al", 0.6072, 0.6326, 0.5265], ["Al", 0.6637, 0.5238, 0.704], ["O", 0.5146, 0.7518, 0.9323], ["O", 0.3433, 0.6002, 0.6387], ["O", 0.7168, 0.944, 0.6578], ["Al", 0.7503, 0.3672, 0.7631], ["Al", 0.6268, 0.645, 0.9156], ["Al", 0.4324, 0.2656, 0.8334], ["O", 0.0241, 0.2853, 0.8427], ["Al", 0.444, 0.6621, 0.6715], ["O", 0.3576, 0.3883, 0.5771], ["O", 0.3068, 0.3968, 0.7359], ["O", 0.1364, 0.0977, 0.5535], ["O", 0.3345, 0.8895, 0.8741], ["Al", 0.8107, 0.4657, 0.621], ["O", 0.9387, 0.0957, 0.9015], ["Al", 0.0367, 0.752, 0.7083], ["Al", 0.5932, 0.0764, 0.5418], ["O", 0.4021, 0.3807, 0.8698], ["Al", 0.7882, 0.5369, 0.8413], ["O", 0.5794, 0.5161, 0.9464], ["O", 0.4298, 0.299, 0.9642], ["Al", 0.8124, 0.7928, 0.8371], ["Al", 0.7062, 0.0767, 0.6936], ["Al", 0.0923, 0.1445, 0.818], ["Al", 0.3092, 0.5008, 0.8803], ["Al", 0.978, 0.1807, 0.7438], ["Al", 0.1813, 0.4983, 0.7416], ["Al", 0.2656, 0.2497, 0.7437], ["O", 0.3821, 0.2171, 0.7822], ["O", 0.7571, 0.3928, 0.8189], ["O", 0.9192, 0.4354, 0.6601], ["O", 0.4996, 0.2806, 0.6428], ["O", 0.9432, 0.1007, 0.607], ["O", 0.1865, 0.032, 0.6409], ["Al", 0.6237, 0.3058, 0.671], ["Al", 0.3239, 0.0984, 0.6553], ["Al", 0.7438, 0.955, 0.6002], ["O", 0.7367, 0.0961, 0.5718], ["Al", 0.2843, 0.0366, 0.8581], ["O", 0.5693, 0.1154, 0.7156], ["Al", 0.2838, 0.7554, 0.8479], ["O", 0.8212, 0.3097, 0.8931], ["Al", 0.0068, 0.792, 0.5969], ["O", 0.8058, 0.927, 0.9457], ["O", 0.5645, 0.9731, 0.8938], ["O", 0.9103, 0.5014, 0.5086], ["Al", 0.4839, 0.3965, 0.9261], ["O", 0.1473, 0.7211, 0.876], ["O", 0.6312, 0.1047, 0.4839], ["O", 0.2052, 0.6847, 0.5887], ["O", 0.1517, 0.8449, 0.7329], ["O", 0.009, 0.7016, 0.5493], ["O", 0.3804, 0.9074, 0.9652], ["O", 0.5943, 0.6116, 0.4689], ["O", 0.5089, 0.5594, 0.7067], ["O", 0.0866, 0.4886, 0.7859], ["O", 0.7384, 0.6651, 0.9571], ["Al", 0.8739, 0.6298, 0.5411], ["O", 0.3482, 0.1302, 0.6005], ["Al", 0.7335, 0.2912, 0.9394], ["O", 0.2388, 0.2922, 0.5], ["O", 0.1279, 0.2207, 0.7689], ["O", 0.3094, 0.1691, 0.7017], ["Al", 0.4757, 0.8923, 0.6137], ["O", 0.58, 0.2337, 0.8256], ["O", 0.249, 0.534, 0.5348], ["Al", 0.398, 0.838, 0.5308], ["O", 0.7579, 0.8926, 0.7987], ["O", 0.7395, 0.7555, 0.8846], ["Al", 0.0511, 0.4402, 0.8347], ["O", 0.5129, 0.4914, 0.7927], ["O", 0.9401, 0.5317, 0.8657], ["O", 0.7285, 0.3202, 0.5023], ["O", 0.6395, 0.5679, 0.8643], ["O", 0.3036, 0.5909, 0.764], ["Al", 0.7889, 0.0521, 0.9089], ["O", 0.2735, 0.7985, 0.7951], ["O", 0.7218, 0.6831, 0.7038], ["O", 0.1545, 0.1053, 0.976], ["O", 0.2043, 0.0263, 0.8097], ["O", 0.1622, 0.1238, 0.8743], ["Al", 0.4424, 0.9052, 0.7077], ["O", 0.0115, 0.1242, 0.6961]]}, "definitions": "The barrier for holes is the channel's valence edge less the insulator's, and that for electrons is the insulator's conduction edge less the channel's. By our own rule, the glass's valence edge passes over one filled level for every 20 anions, which in oxides usually puts it 0.2 to 0.7 eV under the highest, and with nitrogen can put it further. Its conduction edge passes over up to as many empty levels that are spread over fewer than ten atoms.", "run_times": ["r²SCAN and HSE06 on the channel's crystal in our DFT code (8 atoms): 46 s on 16 vCPUs (Intel Xeon).", "melt, quench and vibrations of the glass with PET-MAD, 6 runs (125 atoms): 1,840 to 2,189 s each on 4 vCPUs (Intel Xeon).", "r²SCAN relaxation of the glass in our DFT code, 6 runs (125 atoms): 111 to 282 s each on 16 vCPUs (AMD EPYC, Intel Xeon).", "levels of the glass in our DFT code, once with HSE06 and twice with dielectric-dependent PBE0, 6 runs (125 atoms): 141 to 354 s each on 16 vCPUs (AMD EPYC, Intel Xeon).", "melt and quench of the insulator on the channel with PET-MAD, 10 runs (255 atoms): 666 to 1,733 s each on 16 vCPUs (AMD EPYC, Intel Xeon).", "r²SCAN dynamics of the stack in our DFT code, 390 runs (255 atoms): 588 to 5,120 s each on 16 vCPUs (AMD EPYC, Intel Xeon).", "r²SCAN relaxation of the stack in our DFT code, 20 runs (255 atoms): 147 to 330 s each on 16 vCPUs (AMD EPYC, Intel Xeon)."]}